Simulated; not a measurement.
{"subject": "Diffusion of one Cu adatom at an A step (with a square microfacet) of Re(0001)", "series": ["Adatoms at an A step (with a square microfacet) of Re(0001), in which the adatom changes", "Cu adatoms at an A step (with a square microfacet) of metals' close-packed faces, in which the substrate's metal changes"], "substrate": "The cell has Re₁₀₈ and one adatom, in 8.25 × 19.58 Å at 90°, and is 24.9 Å high. It was cut from the hcp crystal (a = 2.752 Å in r²SCAN+rVV10, and r²SCAN+rVV10's c/a of 1.618), with close-packed rows along x, and its lowest 54 atoms are held. The slab is the vicinal (1 0 -1 8) face, whose straight steps have no kinks and lie only four or five rows apart. The clean slab was relaxed in each semilocal method, also from one random shake, which found nothing lower by over 0.02 eV. No other reconstruction was tried, whatever the real face does.", "method": {"r²SCAN+rVV10": "Plane-wave PAW in the DFT code, with a cutoff of 450 eV (the middle of a smooth one), 4 × 2 k-points shifted off Γ, Gaussian smearing of 0.15 eV extrapolated to zero, and a dipole correction. Sites and saddles were run without spin, unless a test of each found a lower magnetic state. Each site and saddle is converged to 0.03 eV/Å on DFT's own forces, and each saddle's DFT curvature along its path is negative or nearly zero, unless a doubt says otherwise. Forces had an SCF tolerance of 1e-6 eV an atom, which is looser than the default. Each energy had the default, and the program's search for lower electronic states.", "PBEsol": "Converged in the same way at its own lattice constant (-0.0%), with a cutoff of 420 eV. Its points began at r²SCAN+rVV10's, and it had no search of its own for other sites or paths.", "RPBE": "Converged in the same way at its own lattice constant (+1.2%), with a cutoff of 420 eV. Its points began at r²SCAN+rVV10's, and it had no search of its own for other sites or paths.", "search": "The learned potential PET-MAD-S v1.6.0 and then PET-OMAD-S v1.0.0, corrected to this case's 39 r²SCAN+rVV10 points, proposed the structures. From 18 unlike places it found 7 sites and traced 5 paths between sites, and 2 exchanges with one surface atom, of which DFT followed the lowest if it came within about 0.6 eV of the hops. Every energy here is DFT's, but which sites a saddle joins, and the stability of each point in other directions, rest on that corrected potential.", "left_out": "The energies have no zero-point or thermal part, and no spin–orbit coupling. The cell is neutral, and the surface has no defects but those named."}, "known_errors": ["Against 5 measured barriers along steps, r²SCAN+rVV10's median error is 35% (0.27 eV), and against 10 measured Ehrlich–Schwoebel barriers it is 0.15 eV (120% of their mean size), with 0.68 eV the worst. PBEsol's are 39% and 136%, and RPBE's 30% and 98%. Always guessing the median measured value would err by 18% and 0.05 eV (44%), so both miss our marks. It was noticed afterwards that one measured descent probably counts from a trap at the step's brink. Counted so, r²SCAN+rVV10's median error falls to 0.10 eV (85%), which still misses. Real steps have kinks, at which descent can be easier. On flat faces, mostly of metals, r²SCAN+rVV10's barriers have a median error of 26% against 87 measurements, which misses our mark of 20%.", "Against 26 measured adsorption energies of metal atoms, nearly all on metals, r²SCAN+rVV10's median error is 26% (0.53 eV; always guessing the measured median gives 15%), and it binds too strongly in 21. That misses our mark of 10%.", "A harder search from other starts, begun on another potential, was made for 7 random cases of this sort (1 slower one had not ended, and may do worse). It changed none of 27 barriers by over 0.03 eV, and 1 more had a value in only one of the searches. Rearranged structures are only met by chance, and it met one over 0.1 eV below the usual search's lowest in none of those cases.", "In 4 random cases at steps, one more layer with a finer k-mesh and more vacuum changed barriers by a mean of 0.02 eV (4% of their mean size) and at most 0.05 eV, and adsorption energies by a mean of 0.01 eV (1% or less of their mean size) and at most 0.01 eV. It changed one case's Ehrlich–Schwoebel barriers by more, from +0.09 to -0.06 eV by a hop, and from -0.07 to -0.16 by exchange. Wider terraces weren't tried. "], "meanings": "An adsorption energy is from the clean slab and the free atom, and is negative where the atom binds. The terrace's hop runs along the step, between the first and second rows behind the edge's own. A barrier for descending counts from the lowest site at the brink, or from the terrace's if the brink has none. An Ehrlich–Schwoebel barrier is the descent's saddle less that of the terrace's hop. In an exchange the adatom takes the place of an atom of the edge, and pushes it out to the step's foot. Exchange on the terrace and along the foot isn't covered, though on some (100) faces it is the terrace's easier move.", "energies_eV": {"barrier for hopping on the terrace": {"r²SCAN+rVV10": 0.178, "PBEsol": 0.185, "RPBE": 0.15}, "barrier for hopping along the step's foot": {"r²SCAN+rVV10": 0.65, "PBEsol": 0.653, "RPBE": 0.539}, "barrier for descending by a hop": {"r²SCAN+rVV10": 0.373, "PBEsol": 0.39, "RPBE": 0.27}, "Ehrlich–Schwoebel barrier, by a hop": {"r²SCAN+rVV10": 0.279, "PBEsol": 0.276, "RPBE": 0.152}, "barrier for descending by exchange": {"r²SCAN+rVV10": 0.743, "PBEsol": 0.853, "RPBE": 0.893}, "Ehrlich–Schwoebel barrier, by exchange": {"r²SCAN+rVV10": 0.649, "PBEsol": 0.739, "RPBE": 0.775}, "energy at the step's foot, from the terrace": {"r²SCAN+rVV10": -0.779, "PBEsol": -0.778, "RPBE": -0.6}, "adsorption energy at the step's foot": {"r²SCAN+rVV10": -4.486, "PBEsol": -4.464, "RPBE": -3.478}}, "agreement_between_methods": ["The barrier for hopping along the step's foot spans 0.114 eV among these 3 methods, or 19% of their mean size.", "The adsorption energy at the step's foot spans 1.008 eV among these 3 methods, or 24% of their mean size.", "Of descent by a hop and descent by exchange, descent by a hop is lower in r²SCAN+rVV10, PBEsol and RPBE.", "They agree on the sign of each energy that more than one of them gives."], "rates_per_second": {"about": "At 25, 100, 250 and 400 °C, for crossing one copy of that saddle from the site that its barrier counts from, by transition-state theory with no tunnelling or recrossing. Every method takes r²SCAN+rVV10's prefactors, which treat the adatom alone, on a held slab, as a quantum harmonic oscillator. The prefactors haven't been checked against measurements, and an error of 0.1 eV in a barrier changes a rate 49-fold at 25 °C and 5.6-fold at 400 °C.", "hopping on the terrace": {"prefactor": "2.3e12, 2.3e12, 2.3e12, 2.3e12 (from vibrations of 2.7, 2.9 and 5.9 THz at the site, and 3.5 and 6.0 THz across the saddle)", "note": "The barrier is under 3 kT from 400 °C in RPBE. The motion is then no longer by separate hops, and the rate is only a scale.", "r²SCAN+rVV10": "2.2e9, 9.0e9, 4.4e10, 1.1e11", "PBEsol": "1.7e9, 7.3e9, 3.8e10, 9.4e10", "RPBE": "6.7e9, 2.2e10, 8.2e10, 1.7e11", "fastest_over_slowest": "3.9, 3, 2.2, 1.8"}, "hopping along the step's foot": {"prefactor": "6.7e12, 6.6e12, 6.6e12, 6.6e12 (from vibrations of 4.0, 4.0 and 5.6 THz at the site, and 2.3 and 6.1 THz across the saddle)", "r²SCAN+rVV10": "6.9e1, 1.1e4, 3.6e6, 8.9e7", "PBEsol": "6.1e1, 1.0e4, 3.4e6, 8.5e7", "RPBE": "5.2e3, 3.5e5, 4.2e7, 6.0e8", "fastest_over_slowest": "85, 35, 13, 7.1"}, "descending by a hop": {"prefactor": "2.4e12, 2.4e12, 2.4e12, 2.4e12 (from vibrations of 2.6, 2.8 and 5.7 THz at the site, and 3.0 and 5.8 THz across the saddle)", "r²SCAN+rVV10": "1.2e6, 2.2e7, 6.1e8, 3.9e9", "PBEsol": "6.1e5, 1.3e7, 4.2e8, 2.9e9", "RPBE": "6.6e7, 5.4e8, 6.0e9, 2.3e10", "fastest_over_slowest": "1.1e2, 42, 14, 7.9"}, "descending by exchange": {"prefactor": "2.3e12, 2.3e12, 2.3e12, 2.3e12 (assumed to be that for hopping on the terrace, so these rates may be tenfold off or more)", "r²SCAN+rVV10": "6.3e-1, 2.1e2, 1.6e5, 6.3e6", "PBEsol": "8.7e-3, 6.9e0, 1.4e4, 9.4e5", "RPBE": "1.8e-3, 2.0e0, 5.7e3, 4.7e5", "fastest_over_slowest": "3.4e2, 1.1e2, 28, 13"}}, "sites_and_saddles_in_r²SCAN+rVV10": {"terrace site": {"nearest_neighbours_A": "1 Re at 2.52, 2 Re at 2.53", "distance_beyond_the_edge's_row_A": -3.12, "height_over_the_edge's_row_A": 2.05, "most_displaced_atom_of_the_slab": "Re, by 0.05 Å", "adatom's_Bader_charge_e": -0.04, "adatom's_Hirshfeld_moment_muB": 0.0, "change_in_the_work_function_eV": -0.21, "atoms_around_the_adatom_A": "Cu 0.00 0.00 0.00; Re 0.00 -1.16 -2.23; Re -1.41 1.21 -1.72; Re 1.41 1.21 -1.72; Re -2.75 -1.11 -2.26; Re 2.75 -1.11 -2.26; Re 0.00 3.51 -1.29; Re 0.00 0.88 -3.92"}, "saddle on the terrace": {"energy_over_the_terrace_site_eV": 0.178, "nearest_neighbours_A": "1 Re at 2.46, 1 Re at 2.47", "distance_beyond_the_edge's_row_A": -3.55, "height_over_the_edge's_row_A": 2.11, "most_displaced_atom_of_the_slab": "Re, by 0.07 Å", "adatom's_Bader_charge_e": -0.01, "adatom's_Hirshfeld_moment_muB": 0.0, "change_in_the_work_function_eV": -0.22, "adatom's_rough_share_of_the_motion_along_the_path": 0.97, "atoms_around_the_adatom_A": "Cu 0.00 0.00 0.00; Re -0.62 1.68 -1.69; Re 0.82 -0.73 -2.21; Re -1.95 -0.68 -2.17; Re 2.15 1.61 -1.70; Re -3.35 1.63 -1.73; Re -0.58 -3.01 -2.79; Re 0.79 1.31 -3.89"}, "site at the brink": {"energy_over_the_terrace_site_eV": 0.084, "nearest_neighbours_A": "1 Re at 2.54, 2 Re at 2.55", "distance_beyond_the_edge's_row_A": -0.74, "height_over_the_edge's_row_A": 2.04, "most_displaced_atom_of_the_slab": "Re, by 0.05 Å", "adatom's_Bader_charge_e": -0.08, "adatom's_Hirshfeld_moment_muB": 0.0, "change_in_the_work_function_eV": -0.13, "atoms_around_the_adatom_A": "Cu 0.00 0.00 0.00; Re 0.00 -1.16 -2.25; Re -1.39 1.18 -1.78; Re 1.40 1.19 -1.78; Re -2.75 -1.11 -2.28; Re 2.75 -1.11 -2.28; Re 0.00 0.88 -3.95"}, "saddle of the descent by a hop": {"energy_over_the_terrace_site_eV": 0.457, "nearest_neighbours_A": "2 Re at 2.49", "distance_beyond_the_edge's_row_A": 0.85, "height_over_the_edge's_row_A": 1.97, "most_displaced_atom_of_the_slab": "Re, by 0.07 Å", "adatom's_Bader_charge_e": -0.08, "adatom's_Hirshfeld_moment_muB": 0.0, "change_in_the_work_function_eV": -0.15, "adatom's_rough_share_of_the_motion_along_the_path": 1.0, "atoms_around_the_adatom_A": "Cu 0.00 0.00 0.00; Re -1.36 -0.40 -2.05; Re 1.36 -0.40 -2.05; Re 0.00 -2.69 -2.57; Re 1.39 1.67 -3.64; Re -1.39 1.67 -3.64"}, "saddle of the descent by exchange": {"energy_over_the_terrace_site_eV": 0.827, "nearest_neighbours_A": "1 Re at 2.45, 2 Re at 2.56, 1 Re at 2.59", "distance_beyond_the_edge's_row_A": -0.42, "height_over_the_edge's_row_A": 0.98, "most_displaced_atom_of_the_slab": "Re, by 1.78 Å, with its neighbours 2 Re at 2.43, 1 Cu at 2.45, 1 Re at 2.51, 1 Re at 2.67 Å", "adatom's_Bader_charge_e": -0.18, "adatom's_Hirshfeld_moment_muB": 0.0, "change_in_the_work_function_eV": 0.06, "adatom's_rough_share_of_the_motion_along_the_path": 0.38, "atoms_around_the_adatom_A": "Cu 0.00 0.00 0.00; Re 1.32 1.93 -0.75; Re -2.35 0.55 -0.86; Re -1.30 -1.79 -1.29; Re 1.52 -1.65 -1.29; Re 1.49 0.36 -2.90; Re -1.24 0.31 -3.03; Re 3.29 0.52 -0.82; Re -0.07 2.75 -2.57; Re 0.13 -1.97 -3.52"}, "site at the step's foot": {"energy_over_the_terrace_site_eV": -0.779, "nearest_neighbours_A": "2 Re at 2.54, 2 Re at 2.64, 1 Re at 2.73", "distance_beyond_the_edge's_row_A": 2.25, "height_over_the_edge's_row_A": 0.01, "most_displaced_atom_of_the_slab": "Re, by 0.09 Å", "adatom's_Bader_charge_e": -0.07, "adatom's_Hirshfeld_moment_muB": 0.0, "change_in_the_work_function_eV": -0.03, "atoms_around_the_adatom_A": "Cu 0.00 0.00 0.00; Re -1.46 -0.12 -2.07; Re 1.46 -0.12 -2.07; Re 1.38 -2.20 -0.50; Re -1.38 -2.20 -0.50; Re 0.00 2.17 -1.66; Re 0.00 -2.49 -2.68; Re -2.75 2.21 -1.70; Re 2.75 2.21 -1.70"}, "saddle along the step's foot": {"energy_over_the_terrace_site_eV": -0.128, "nearest_neighbours_A": "1 Re at 2.41, 1 Re at 2.73, 2 Re at 2.81", "distance_beyond_the_edge's_row_A": 2.79, "height_over_the_edge's_row_A": 0.04, "most_displaced_atom_of_the_slab": "Re, by 0.09 Å", "adatom's_Bader_charge_e": 0.01, "adatom's_Hirshfeld_moment_muB": 0.0, "change_in_the_work_function_eV": -0.1, "adatom's_rough_share_of_the_motion_along_the_path": 0.96, "atoms_around_the_adatom_A": "Cu 0.00 0.00 0.00; Re 0.00 -0.65 -2.32; Re 0.00 -2.64 -0.67; Re 1.37 1.66 -1.80; Re -1.38 1.66 -1.80; Re 2.75 -0.63 -2.23; Re -2.76 -0.63 -2.23; Re 2.75 -2.71 -0.66; Re -2.75 -2.71 -0.66; Re 0.00 3.95 -1.30"}}, "clean_surface": {"work_function_eV": {"r²SCAN+rVV10": 4.76, "PBEsol": 4.76, "RPBE": 4.5}}, "free_atom": {"moment_muB": {"r²SCAN+rVV10": 1.0, "PBEsol": 1.0, "RPBE": 1.0}}, "run_times": ["r²SCAN+rVV10 relaxation of a bulk metal in the DFT code (2 atoms): 15 s on 8 vCPUs (AMD EPYC).", "r²SCAN+rVV10 relaxation of a clean slab (108 atoms): 1,430 s on 16 vCPUs (Intel Xeon).", "search for sites and paths on the learned potential PET-MAD-S v1.6.0 (109 atoms): 551 s on 8 vCPUs (AMD EPYC).", "r²SCAN+rVV10 single points that steer the search in the DFT code, 4 runs (109 atoms): 124 to 524 s each on 16 vCPUs (AMD EPYC, Intel Xeon).", "search for sites and paths on the learned potential PET-OMAD-S v1.0.0, corrected to the DFT points so far, 3 runs (109 atoms): 176 to 303 s each on 8 vCPUs (AMD EPYC, Intel Xeon).", "r²SCAN+rVV10 points that settle a minimum, and its search for lower states, in the DFT code, 3 runs (109 atoms): 1,330 to 2,354 s each on 16 vCPUs (AMD EPYC, Intel Xeon).", "r²SCAN+rVV10 points that settle a saddle, and its search for lower states, in the DFT code, 4 runs (109 atoms): 1,911 to 3,197 s each on 16 vCPUs (Intel Xeon).", "r²SCAN+rVV10 single point of a clean slab, with the search for lower states, in the DFT code (108 atoms): 2,062 s on 16 vCPUs (Intel Xeon).", "r²SCAN+rVV10 states of a free atom in the DFT code (1 atoms): 31 s on 8 vCPUs (AMD EPYC).", "r²SCAN+rVV10 single points for the adatom's vibrations in the DFT code, 6 runs (109 atoms): 565 to 1,395 s each on 16 vCPUs (AMD EPYC, Intel Xeon).", "PBEsol relaxation of a bulk metal in the DFT code (2 atoms): 9 s on 8 vCPUs (AMD EPYC).", "PBEsol relaxation of a clean slab, 2 runs (108 atoms): 100 to 880 s each on 16 vCPUs (Intel Xeon 6975P-C).", "PBEsol single point of a clean slab, with the search for lower states, in the DFT code (108 atoms): 758 s on 16 vCPUs (Intel Xeon).", "PBEsol states of a free atom in the DFT code (1 atoms): 11 s on 8 vCPUs (AMD EPYC).", "PBEsol points that settle a minimum, and its search for lower states, in the DFT code, 3 runs (109 atoms): 586 to 711 s each on 16 vCPUs (Intel Xeon).", "PBEsol points that settle a saddle, and its search for lower states, in the DFT code, 4 runs (109 atoms): 637 to 1,191 s each on 16 vCPUs (AMD EPYC, Intel Xeon).", "RPBE relaxation of a bulk metal in the DFT code (2 atoms): 8 s on 8 vCPUs (AMD EPYC).", "RPBE relaxation of a clean slab, 2 runs (108 atoms): 94 to 1,008 s each on 16 vCPUs (Intel Xeon, Intel Xeon 6975P-C).", "RPBE single point of a clean slab, with the search for lower states, in the DFT code (108 atoms): 627 s on 16 vCPUs (Intel Xeon).", "RPBE states of a free atom in the DFT code (1 atoms): 11 s on 8 vCPUs (AMD EPYC).", "RPBE points that settle a minimum, and its search for lower states, in the DFT code, 3 runs (109 atoms): 528 to 906 s each on 16 vCPUs (AMD EPYC, Intel Xeon).", "RPBE points that settle a saddle, and its search for lower states, in the DFT code, 4 runs (109 atoms): 727 to 1,152 s each on 16 vCPUs (AMD EPYC, Intel Xeon)."]}